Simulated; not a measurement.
{"formula": "Fe2Co5Ge", "space_group": "Pbam", "property": "plasma frequency and Fermi velocity", "method": {"name": "r²SCAN", "program": "The DFT code and BoltzTraP2 26.3.1", "known_error": "In our tests on 28 metals, its plasma frequencies missed the measured ones by 13% in the median and were mostly too high, most of all in the magnets Fe and FeSn, at 1.7 and 2.6 times the measured."}, "notes": ["BoltzTraP2 interpolated the bands from 1320 irreducible k-points. The sums over the Fermi surface are at 300 K, without spin–orbit coupling. The plasma frequency is Drude's, unscreened. All electrons are taken to have one mean free path λ, which isn't calculated. Correlations that make electrons heavier are left out.", "These are the figures of the magnetic order that is given, and can change much with that order.", "The remaining notes are on the crystal's structure and ground state.", "r²SCAN puts the magnetic metals Cr, Fe and Co too low in energy beside many of their compounds, so one that has been made can seem unstable, most of all where that element is among its competing phases.", "r²SCAN can give a metal moments that are too large, or that the real one lacks, and can choose the wrong order."], "structure": {"cell": {"a": 4.864, "b": 9.558, "c": 3.916}, "sites": [["Fe", "4g", 0.1686, 0.128, 0], ["Co", "2b", 0, 0, 0.5], ["Co", "4g", 0.1781, 0.3814, 0], ["Co", "4h", 0.1338, 0.7494, 0.5], ["Ge", "2d", 0, 0.5, 0.5]], "relaxed_in": "r²SCAN", "starting_structure": "a calculated one from the Alexandria database"}, "values": {"plasma_frequency_eV": 4.61, "rms_fermi_velocity_1e5_m_per_s": 4.06, "resistivity_times_mean_free_path_1e-16_ohm_m2": 12.4, "lowest_plasma_frequency_eV": 4.32, "highest_plasma_frequency_eV": 4.94, "resistivity_times_mean_free_path_along_best_axis_1e-16_ohm_m2": 10.8, "resistivity_times_mean_free_path_along_worst_axis_1e-16_ohm_m2": 16.6, "spin_polarisation_of_current_percent": 71}, "ground_state": {"method": "r²SCAN", "program": "dft", "energy_above_hull_meV_per_atom": 97, "magnetic_order": "ferromagnetic"}, "notes_on_the_results": {"notes": ["The plasma frequency is 4.94 eV along c, 4.54 along b and 4.32 along a, with a root mean square of 4.61.", "The resistivity times λ is 10.8 × 10⁻¹⁶ Ω m² along c, 11.2 along a and 16.6 along b, with a harmonic mean of 12.4.", "The mean plasma frequency is 4.26 eV for the majority spin and 1.74 eV for the minority spin, which add in squares. In these sums the two spins have 0.15 and 0.41 states per eV and atom, with root-mean-square velocities of 7.26 and 1.79 × 10⁵ m/s. With one relaxation time, the current's spin polarisation is 71%, in favour of the majority spin."]}, "run_times": {"this_property": ["r²SCAN single point with band energies, 15 runs (16 atoms, 480 k-points, spin-polarised): from 39 s (bands at 84 k-points) to 96 s (bands at 160 k-points) on 16 vCPUs, summing to 15 min.", "BoltzTraP2, band interpolation and Boltzmann transport, 4 runs (16 atoms): from 11 s (21 bands, 195 irreducible k-points) to 25 s (21 bands, 1,320 irreducible k-points) on 4 vCPUs (AMD EPYC), summing to 69 s.", "Together these used 4.2 vCPU-hours."]}}